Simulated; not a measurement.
{"formula": "La2Pt2Bi", "space_group": "P4/mbm", "property": "relaxed structure and formation energy", "method": {"name": "r²SCAN+rVV10", "program": "dft"}, "notes": ["A learned potential took the relaxation's first steps, and DFT finished it. No distortion of lower symmetry was looked for, except any that an order of spins or orbitals brings, so the crystal may be unstable against one.", "The values with spin–orbit coupling rest on a further run, with no atom moved. All the others leave it out. In our tests on four compounds of Pb, formation energies lay 0.12 eV per atom below measured enthalpies on average without the coupling, and 0.03 below with it.", "The hull is built from a list of measured and predicted phases of these elements, in the same method. Most of those were relaxed by a learned potential and then loosely by DFT, which in a few left the potential's cell as it was.", "In our tests the cohesive energies of 22 transition metals missed by 0.4 eV per atom on average, and a compound carries its elements' errors in proportion.", "Without spin–orbit coupling, which lowers free atoms of Tl, Pb, Bi and Po, the cohesive energy is too high.", "The states at the Fermi level are averaged over about 0.1 eV.", "The formation energy is relative to double hcp La, fcc Pt and rhombohedral Bi.", "Our list of phases has no other structure of this formula, so none was compared."], "values": {"formation_energy_eV_per_atom": -1.178, "energy_above_hull_meV_per_atom": 34, "cohesive_energy_eV_per_atom": 5.83, "band_gap_eV": 0.0, "states_at_fermi_level_per_eV_per_atom": 0.51, "unenhanced_sommerfeld_coefficient_mJ_per_K2_per_mol_of_atoms": 1.21, "density_g_per_cm3": 11.6, "volume_Å3_per_atom": 25.1, "magnetic_order": "none", "formation_energy_with_spin_orbit_eV_per_atom": -1.131, "band_gap_with_spin_orbit_eV": 0.0, "states_at_fermi_level_with_spin_orbit_per_eV_per_atom": 0.54, "dimensions_of_bonding": 3, "is_polar": false, "nearest_neighbours_Å": {"Pt–Pt": 2.82, "La–Pt": 3.0, "Pt–Bi": 3.2}, "neighbours": {"La": "6 Pt (2 at 3.00 and 4 at 3.11 Å), 4 Bi at 3.55 Å and 2 La at 3.84 Å", "Pt": "1 Pt at 2.82 Å, 6 La (2 at 3.00 and 4 at 3.11 Å) and 2 Bi at 3.20 Å", "Bi": "4 Pt at 3.20 Å and 8 La at 3.55 Å"}, "shortest_distances_of_other_pairs_Å": {"Bi–Bi": 3.84}, "lowest_mixture_of_other_formulas": [{"formula": "LaPt2", "space_group": "Fd-3m", "share_of_atoms": 0.6, "formation_energy_eV_per_atom": -1.15, "structure_is_from": "the Materials Project"}, {"formula": "LaBi", "space_group": "Fm-3m", "share_of_atoms": 0.4, "formation_energy_eV_per_atom": -1.305, "structure_is_from": "the Materials Project"}], "energy_above_that_mixture_meV_per_atom": 34}, "structure": {"cell": {"a": 8.081, "c": 3.843}, "sites": [["La", "4g", 0.1752, 0.6752, 0], ["Pt", "4h", 0.3766, 0.8766, 0.5], ["Bi", "2b", 0, 0, 0.5]], "relaxed_in": "r²SCAN+rVV10", "before_relaxation": {"source": "a calculated one, made by putting other elements into a structure from the Materials Project or the Crystallography Open Database and relaxing it with the learned potential PET-OMat", "space_group": "P4/mbm", "cell": {"a": 8.141, "c": 3.893}, "sites": [["La", "4g", 0.1745, 0.6745, 0], ["Pt", "4h", 0.3751, 0.8751, 0.5], ["Bi", "2b", 0, 0, 0.5]]}}, "notes_on_the_results": {"notes": ["The relaxed crystal is itself among the listed phases, one from Alexandria.", "No lower state came from starting with parallel or opposed spins."], "on_the_method": {"known_error": "On compounds with a large volume per atom in our tests, it missed measured formation enthalpies by 0.06 eV per atom and volumes by 1.7% on average. Its competing phases and elements may have used any of our builds. Put on one zero, their energies agreed within 0.13 meV per atom in nine of ten, but about one magnetic run in fifty ended in another state."}}, "run_times": {"relaxation_and_ground_state": ["The learned potential PET-MAD, first guess at the structure, which DFT may not use (10 atoms): 11 s on 4 vCPUs (Intel Xeon).", "r²SCAN+rVV10 single point, 7 runs (10 atoms): from 9 s (160 k-points, light settings) to 22 s (160 k-points, spin-polarised, light settings) on 4 vCPUs (AMD EPYC), summing to 2.0 min.", "r²SCAN+rVV10 single point, 4 runs (spin-polarised, light settings): from 8 s (10 atoms, 160 k-points) to 20 s (20 atoms, 80 k-points) on 16 vCPUs (AMD EPYC), summing to 64 s.", "r²SCAN+rVV10 relaxation, 2 runs (10 atoms): 10 s (160 k-points, 5 steps) and 20 s (350 k-points, 7 steps) on 16 vCPUs (AMD EPYC).", "r²SCAN+rVV10 single point with band energies (10 atoms, 180 k-points, bands at 109 k-points): 14 s on 16 vCPUs (AMD EPYC).", "r²SCAN+rVV10 single point with density of states (10 atoms, 108 k-points, 864-point k-mesh for the density of states): 13 s on 16 vCPUs (AMD EPYC).", "r²SCAN+rVV10+SOC single point with density of states (10 atoms, 108 k-points, 864-point k-mesh for the density of states): 39 s on 16 vCPUs (AMD EPYC).", "Together these used 51 vCPU-minutes."]}}